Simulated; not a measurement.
{"material": "amorphous SiO₂/largely crystalline HfO₂ with an oxide layer of 50% Al and 50% Sc", "family": "dipole layers between amorphous silica and largely crystalline hafnia", "design": {"dopant": "Sc", "codopant": "Al", "share": 50}, "added_cations_1e14_per_cm2": {"Al": 3.63, "Sc": 3.63}, "method": "Learned potentials made this structure. NEP89 quenched the two films, and PET-MAD relaxed them, and then, with every mass set to 25 u, melted the middle of the stack at 5000 K, held it at 3200 K for 4.5 ps, cooled it to 1400 K in 9 ps and then to 100 K, and relaxed it. r²SCAN at 500 eV (PAW, Γ point, dipole correction) then relaxed it for up to 12 steps, towards 0.12 eV/Å. Atoms tagged 0 stayed where the potentials put them, and those tagged 2 moved as one body. The undoped stacks' and crystalline oxides' values were calculated beforehand in the DFT code, with the same PAW files. A threshold shift is the vacuum step of a blank, which is the same stack with a layer of HfO₂, less this stack's.", "check_against_measurements": "This method missed its check: for six elements, differences between mean shifts were 0.32 V off, where 0.25 was allowed and predicting no change gives 0.44. That supports a large change's direction, and not its size. The other quantities are unchecked. Measured with Al alone, in other stacks: +40 mV for each 10¹⁴/cm² (Suarez-Segovia et al., IEEE Electron Device Letters), and +0.12 V for 0.56 nm of its oxide (Zheng et al., IEEE Transactions on Electron Devices, 2022). Measured with Sc alone, in other stacks: −0.05 V for a whole film of its oxide, with fixed charge taken out (Adachi et al., ECS Transactions 11(4), 157, 2007).", "limits": "There is no silicon channel, gate metal or fixed charge, and the layer was put at the interface by hand. The potentials have no explicit long-range electrostatics. PET-MAD's energies favour large dipoles more than r²SCAN's do, so it probably exaggerates differences between layers. The slab's free faces can set its gap. The melt's height is fixed by an assumed volume for each oxide, which the added thickness mostly repeats.", "note": "This is one small glass. Its step scatters from glass to glass by 0.6 to 1.2 V, depending on the layer, so only the mean of many is a prediction. A state's shares are as the DFT code divides it among the atoms, and another division would give other shares.", "zero_of_the_shifts": "The blank only adds HfO₂ to HfO₂, which should shift nothing, yet its vacuum step lies 0.26 ± 0.05 V from that of the stack with no layer, for an unknown cause. So the zero of these shifts is unsure by about that much, and those from the blank were mostly more negative than the measured ones. This layer's mean shift is negative from the blank and positive from the stack with no layer, so the calculation doesn't show which way it moves a threshold.", "threshold_shift_of_all_cells_V": {"mean": -0.108, "standard_error": 0.071, "cells": 127, "mean_from_the_stack_with_no_layer": 0.156}, "r2SCAN": {"vacuum_step_hafnia_less_silica_eV": -1.607, "slab_gap_eV": 4.49, "highest_filled_state_shares": {"Si": 0.03, "O": 0.94, "Hf": 0.0, "Al": 0.01, "Sc": 0.02}, "lowest_empty_state_shares": {"Si": 0.0, "O": 0.28, "Hf": 0.23, "Al": 0.0, "Sc": 0.48}, "threshold_shift_V": 0.366, "largest_force_left_eV_per_angstrom": 1.235, "dopants": {"Al": {"effective_coordination_number": 4.09, "oxygen_bond_angstrom": 1.799, "share_of_its_oxygens_on_Si": 0.38, "share_of_its_oxygens_on_Hf": 0.56}, "Sc": {"effective_coordination_number": 4.3, "oxygen_bond_angstrom": 2.063, "share_of_its_oxygens_on_Si": 0.47, "share_of_its_oxygens_on_Hf": 0.58}}, "Si_O_Si_bridges": 41, "oxygens_on_one_Si": 14, "O_O_bonds": 0}, "structure_from_the_learned_potentials": {"cell_angstrom": [10.5, 10.5, 29.0], "elements": "Si Si O O O O Si Si O Si Si Si O O Si O O O O O Si Si Si O Si Si O O Si Si O Si O O O O O Si Si O O O O O O O O O O O Si O Si O O O Si O O O Si O O O O O O O O Si Si O O O O O Hf Hf Hf O O O Hf O O O O O Hf O Hf O Hf O O O O Hf O O Hf O Hf Hf Hf O O Hf Hf O Hf O O O O O Hf O O O O O Hf Hf Hf O Hf O Hf O O O O O O Hf O O O O O Hf O Hf O O Al O O O O Sc Sc O O Al Sc Al O Sc O O O Al", "tags": "11101110100010000010101010011111000100001110011001001010010111100110010111211111121212222121212112221222111211222212111221212112221111222222112111111111111111111111", "positions_angstrom": [[1.882, 9.991, 12.738], [8.177, 1.024, 9.434], [1.783, 5.65, 9.736], [2.651, 1.291, 7.444], [4.266, 4.302, 12.967], [0.294, 9.935, 12.371], [5.854, 8.004, 11.543], [8.625, 1.405, 6.334], [7.527, 9.454, 15.029], [2.862, 2.906, 7.374], [1.826, 6.92, 8.727], [10.411, 3.842, 6.284], [5.678, 6.562, 12.283], [6.499, 3.457, 7.607], [7.624, 4.631, 7.652], [4.256, 3.054, 6.453], [7.015, 5.874, 6.828], [8.949, 10.359, 5.912], [8.625, 0.521, 17.784], [7.37, 8.236, 5.786], [9.612, 0.462, 12.006], [3.783, 0.12, 7.481], [2.834, 4.484, 10.109], [3.461, 9.398, 6.45], [6.985, 10.09, 13.646], [7.291, 8.768, 8.992], [8.755, 1.414, 7.977], [9.171, 3.574, 14.353], [6.155, 2.25, 14.819], [7.825, 3.976, 10.569], [10.14, 1.927, 12.486], [5.147, 5.079, 11.846], [2.096, 7.242, 5.581], [6.136, 8.044, 8.102], [7.091, 1.838, 5.848], [0.386, 5.904, 15.388], [9.135, 4.276, 7.197], [0.604, 6.722, 6.068], [6.324, 7.329, 6.638], [3.176, 3.6, 8.832], [2.099, 0.903, 13.634], [7.849, 8.391, 18.004], [7.696, 2.406, 10.138], [7.843, 4.937, 9.215], [9.776, 2.42, 5.702], [7.11, 8.059, 10.462], [1.89, 8.248, 9.693], [1.421, 3.504, 6.867], [3.222, 7.095, 7.904], [9.114, 4.144, 11.634], [3.409, 7.758, 6.426], [8.639, 8.682, 8.033], [9.548, 6.724, 14.952], [4.869, 7.239, 5.917], [4.448, 8.292, 10.784], [10.0, 7.893, 5.803], [8.78, 8.806, 6.384], [2.706, 10.156, 11.351], [7.026, 10.352, 9.24], [6.501, 4.327, 11.389], [9.953, 3.475, 12.884], [6.666, 3.406, 13.828], [2.307, 3.402, 11.178], [5.224, 0.85, 7.257], [3.758, 9.966, 8.942], [0.962, 3.992, 13.418], [4.199, 5.232, 10.546], [0.204, 5.249, 5.448], [0.657, 6.54, 7.685], [3.196, 9.129, 10.188], [5.748, 2.313, 6.735], [9.341, 0.431, 10.404], [3.548, 6.083, 19.6], [3.575, 2.548, 19.688], [7.806, 2.548, 23.547], [3.259, 0.835, 17.872], [7.188, 6.26, 17.517], [4.858, 4.294, 19.464], [4.847, 7.684, 19.422], [8.767, 2.506, 19.649], [10.031, 0.477, 15.409], [2.556, 6.053, 23.541], [9.683, 7.913, 19.393], [10.248, 2.551, 23.49], [0.786, 0.949, 17.917], [7.808, 6.047, 23.542], [2.55, 9.552, 23.544], [10.202, 7.804, 21.533], [8.953, 7.8, 23.12], [8.786, 6.016, 18.968], [6.366, 9.548, 22.02], [0.844, 2.592, 19.853], [8.954, 0.797, 23.122], [0.766, 6.192, 19.668], [7.479, 4.295, 21.73], [2.393, 7.646, 17.286], [8.757, 9.681, 19.944], [3.7, 0.799, 23.12], [4.952, 0.798, 21.535], [7.481, 0.796, 21.734], [2.146, 2.528, 18.239], [4.953, 7.797, 21.533], [3.7, 7.801, 23.117], [3.702, 4.3, 23.122], [9.978, 0.805, 19.457], [6.054, 9.427, 19.904], [8.966, 3.595, 17.467], [1.117, 6.053, 22.014], [9.039, 9.275, 16.283], [10.49, 8.636, 17.705], [6.366, 6.047, 22.019], [7.48, 7.799, 21.732], [4.952, 4.298, 21.537], [10.204, 0.799, 21.534], [0.861, 9.586, 19.865], [10.249, 6.052, 23.487], [2.187, 5.889, 18.17], [6.08, 2.594, 19.885], [1.236, 2.624, 15.773], [2.23, 7.803, 21.726], [2.231, 0.802, 21.728], [3.588, 9.318, 19.293], [6.365, 2.545, 22.02], [7.298, 2.467, 18.179], [1.114, 9.553, 22.015], [7.294, 2.135, 16.026], [4.602, 0.705, 19.42], [10.244, 9.553, 23.489], [1.117, 2.551, 22.017], [2.555, 2.552, 23.546], [1.918, 9.852, 15.975], [5.416, 7.125, 17.593], [6.227, 4.248, 17.919], [6.637, 5.362, 15.696], [4.991, 9.548, 23.487], [8.953, 4.296, 23.117], [4.997, 2.548, 23.494], [4.999, 6.052, 23.493], [7.802, 9.548, 23.552], [2.231, 4.301, 21.73], [6.127, 6.041, 19.894], [9.91, 4.281, 19.245], [10.203, 4.297, 21.532], [1.96, 9.628, 18.038], [10.208, 8.234, 14.816], [4.738, 2.709, 15.47], [1.291, 4.395, 15.204], [8.623, 7.026, 16.244], [8.655, 6.053, 13.814], [6.014, 0.842, 14.025], [6.181, 0.695, 18.188], [4.674, 4.57, 16.027], [9.35, 2.279, 15.963], [8.24, 0.129, 12.769], [2.82, 5.188, 15.548], [7.643, 4.719, 14.377], [1.73, 7.952, 15.255], [7.376, 9.914, 18.772], [0.949, 4.286, 17.888], [2.78, 3.0, 12.932], [6.134, 9.077, 12.719], [3.537, 4.244, 17.822], [2.305, 8.668, 13.547], [1.285, 0.844, 15.266]]}, "structure_after_r2SCAN": {"cell_angstrom": [10.5, 10.5, 29.0], "elements": "Si Si O O O O Si Si O Si Si Si O O Si O O O O O Si Si Si O Si Si O O Si Si O Si O O O O O Si Si O O O O O O O O O O O Si O Si O O O Si O O O Si O O O O O O O O Si Si O O O O O Hf Hf Hf O O O Hf O O O O O Hf O Hf O Hf O O O O Hf O O Hf O Hf Hf Hf O O Hf Hf O Hf O O O O O Hf O O O O O Hf Hf Hf O Hf O Hf O O O O O O Hf O O O O O Hf O Hf O O Al O O O O Sc Sc O O Al Sc Al O Sc O O O Al", "tags": "11101110100010000010101010011111000100001110011001001010010111100110010111211111121212222121212112221222111211222212111221212112221111222222112111111111111111111111", "positions_angstrom": [[1.829, 10.095, 12.68], [8.155, 1.034, 9.421], [1.753, 5.625, 9.706], [2.651, 1.291, 7.444], [4.322, 4.672, 13.098], [0.24, 9.979, 12.334], [5.791, 8.044, 11.442], [8.625, 1.405, 6.334], [7.119, 9.497, 14.94], [2.862, 2.906, 7.374], [1.826, 6.92, 8.727], [10.411, 3.842, 6.284], [5.781, 6.625, 12.209], [6.499, 3.457, 7.607], [7.624, 4.631, 7.652], [4.256, 3.054, 6.453], [7.015, 5.874, 6.828], [8.949, 10.359, 5.912], [8.184, 0.664, 17.553], [7.37, 8.236, 5.786], [9.489, 0.423, 11.994], [3.783, 0.12, 7.481], [2.847, 4.501, 10.121], [3.461, 9.398, 6.45], [6.777, 10.12, 13.488], [7.291, 8.768, 8.992], [8.755, 1.414, 7.977], [9.043, 3.735, 14.38], [5.949, 2.361, 14.505], [7.685, 3.946, 10.516], [9.816, 1.892, 12.604], [5.128, 5.207, 11.789], [2.096, 7.242, 5.581], [6.136, 8.044, 8.102], [7.091, 1.838, 5.848], [0.184, 6.044, 15.357], [9.135, 4.276, 7.197], [0.604, 6.722, 6.068], [6.324, 7.329, 6.638], [3.176, 3.6, 8.832], [1.933, 0.998, 13.593], [7.419, 8.535, 17.755], [7.588, 2.381, 10.104], [7.843, 4.937, 9.215], [9.776, 2.42, 5.702], [7.103, 8.093, 10.454], [1.832, 8.262, 9.666], [1.421, 3.504, 6.867], [3.222, 7.095, 7.904], [8.922, 4.122, 11.609], [3.409, 7.758, 6.426], [8.639, 8.682, 8.033], [9.318, 6.838, 14.848], [4.869, 7.239, 5.917], [4.364, 8.244, 10.707], [10.0, 7.893, 5.803], [8.78, 8.806, 6.384], [2.674, 10.206, 11.306], [7.026, 10.352, 9.24], [6.315, 4.297, 11.213], [9.73, 3.464, 12.847], [6.665, 3.463, 13.57], [2.465, 3.511, 11.33], [5.224, 0.85, 7.257], [3.758, 9.966, 8.942], [0.724, 3.996, 13.271], [4.14, 5.384, 10.532], [0.204, 5.249, 5.448], [0.657, 6.54, 7.685], [3.134, 9.141, 10.163], [5.748, 2.313, 6.735], [9.341, 0.496, 10.385], [3.03, 6.265, 19.376], [3.022, 2.807, 19.389], [7.252, 2.746, 23.3], [2.76, 1.044, 17.641], [6.728, 6.419, 17.26], [4.299, 4.51, 19.166], [4.334, 7.888, 19.148], [8.206, 2.674, 19.442], [9.62, 0.568, 15.192], [2.002, 6.25, 23.294], [9.155, 8.046, 19.183], [9.693, 2.749, 23.243], [0.27, 1.121, 17.713], [7.254, 6.244, 23.295], [1.995, 9.75, 23.297], [9.647, 8.001, 21.286], [8.398, 7.998, 22.873], [8.226, 6.166, 18.781], [5.811, 9.746, 21.772], [0.302, 2.779, 19.617], [8.399, 0.995, 22.875], [0.212, 6.389, 19.491], [6.924, 4.492, 21.483], [2.019, 7.829, 17.138], [8.238, 9.838, 19.709], [3.145, 0.997, 22.873], [4.397, 0.996, 21.288], [6.926, 0.993, 21.487], [1.594, 2.732, 17.952], [4.398, 7.995, 21.286], [3.145, 7.999, 22.87], [3.148, 4.498, 22.874], [9.44, 0.975, 19.242], [5.56, 9.602, 19.637], [8.458, 3.789, 17.29], [0.562, 6.251, 21.767], [8.694, 9.394, 16.092], [10.072, 8.742, 17.544], [5.812, 6.245, 21.772], [6.925, 7.997, 21.485], [4.397, 4.496, 21.29], [9.649, 0.997, 21.287], [0.346, 9.816, 19.661], [9.694, 6.25, 23.24], [1.65, 6.106, 17.998], [5.517, 2.79, 19.619], [0.743, 2.705, 15.747], [1.675, 8.001, 21.478], [1.677, 1.0, 21.481], [3.093, 9.539, 19.091], [5.811, 2.743, 21.773], [6.781, 2.672, 17.949], [0.559, 9.75, 21.768], [6.906, 2.27, 15.858], [4.104, 0.946, 19.164], [9.689, 9.75, 23.242], [0.562, 2.749, 21.77], [2.0, 2.75, 23.298], [1.456, 9.993, 15.832], [4.982, 7.341, 17.34], [5.672, 4.405, 17.592], [6.251, 5.498, 15.414], [4.436, 9.746, 23.24], [8.399, 4.494, 22.87], [4.442, 2.746, 23.246], [4.444, 6.25, 23.246], [7.247, 9.746, 23.305], [1.676, 4.499, 21.483], [5.585, 6.217, 19.637], [9.388, 4.452, 19.052], [9.648, 4.495, 21.284], [1.468, 9.825, 17.867], [9.92, 8.349, 14.686], [4.403, 2.833, 14.907], [0.829, 4.415, 15.01], [8.309, 7.09, 16.094], [8.491, 6.157, 13.672], [5.879, 0.957, 13.711], [5.718, 0.886, 17.959], [4.305, 4.647, 15.604], [9.004, 2.332, 15.93], [8.126, -0.08, 12.654], [2.463, 4.891, 14.976], [7.438, 4.866, 14.214], [1.452, 8.1, 15.104], [6.895, 10.074, 18.497], [0.427, 4.491, 17.707], [2.842, 3.335, 13.194], [5.881, 9.154, 12.59], [3.02, 4.511, 17.447], [2.242, 8.772, 13.505], [0.876, 0.962, 15.061]]}, "run_times": ["melt and quench of 2 cells with the learned potential PET-MAD, 64 runs (164 atoms): 2,060 to 5,225 s each on 4 vCPUs (AMD EPYC, Intel Xeon).", "r²SCAN relaxation, 128 runs (164 atoms): 98 to 963 s each on 16 vCPUs (AMD EPYC, Intel Xeon).", "HSE06 single point, 4 runs (164 atoms): 377 to 1,376 s each on 16 vCPUs (AMD EPYC, Intel Xeon)."]}